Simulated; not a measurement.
{"formula": "Ba4SrSn5O15", "space_group": "P4/mmm", "property": "relaxed structure and formation energy", "method": {"name": "r²SCAN", "program": "dft", "known_error": "On oxides and halides in our tests, it missed measured formation enthalpies by 0.07 eV per atom and volumes by 1% on average. Its competing phases and elements may have used any of our builds. Put on one zero, their energies agreed within 0.13 meV per atom in nine of ten, but about one magnetic run in fifty ended in another state."}, "notes": ["A learned potential took the relaxation's first steps, and DFT finished it. No distortion of lower symmetry was looked for, except any that an order of spins or orbitals brings, so the crystal may be unstable against one.", "The values with spin–orbit coupling rest on a further run, with no atom moved. All the others leave it out.", "The hull is built from a list of measured and predicted phases of these elements, in the same method. Most of those were relaxed by a learned potential and then loosely by DFT, which in a few left the potential's cell as it was.", "A label such as Ba1 counts that element's sites, in the structure's order.", "The formation energy is relative to bcc Ba, fcc Sr (ferromagnetic in r²SCAN, unlike the real metal; the moments lower that metal by about 8 meV per Sr atom), grey Sn and O₂ molecules.", "The relaxed crystal is itself among the listed phases, one from the Materials Project.", "The gap of an oxide of Zn, Cd, In or tetravalent Sn in r²SCAN is often half the real one."], "caution": "Some of these results are doubtful; see the notes after them.", "values": {"formation_energy_eV_per_atom": -2.459, "energy_above_hull_meV_per_atom": 7, "cohesive_energy_eV_per_atom": 5.21, "band_gap_eV": 1.62, "density_g_per_cm3": 7.0, "volume_Å3_per_atom": 13.96, "magnetic_order": "none", "formation_energy_with_spin_orbit_eV_per_atom": -2.454, "band_gap_with_spin_orbit_eV": 1.63, "dimensions_of_bonding": 3, "is_polar": false, "nearest_neighbours_Å": {"Sn–O": 2.02, "Sr–O": 2.86, "Ba–O": 2.91}, "neighbours": {"Ba1 and Ba2": "12 O at 2.91 to 2.93 Å [BaO₁₂ cuboctahedron]", "Sr": "12 O (8 at 2.86 and 4 at 2.91 Å) [SrO₁₂ cuboctahedron]", "Sn1, Sn2 and Sn3": "6 O at 2.02 to 2.07 Å [SnO₆ octahedron]", "O1": "2 Sn at 2.02 Å (180° apart) and 4 Sr at 2.91 Å", "O2, O3, O4 and O6": "2 Sn at 2.06 to 2.07 Å (180° apart) and 4 Ba at 2.91 to 2.92 Å", "O5": "2 Sn at 2.06 Å (178° apart), 2 Sr at 2.86 Å and 2 Ba at 2.93 Å"}, "shortest_distances_of_other_pairs_Å": {"Sr–Sn": 3.54, "Ba–Sn": 3.56}, "lowest_mixture_of_other_formulas": [{"formula": "BaSnO3", "space_group": "Pm-3m", "share_of_atoms": 0.8, "formation_energy_eV_per_atom": -2.463, "structure_is_from": "the Materials Project"}, {"formula": "SrSnO3", "space_group": "Pnma", "share_of_atoms": 0.2, "formation_energy_eV_per_atom": -2.482, "structure_is_from": "the Materials Project"}], "energy_above_that_mixture_meV_per_atom": 7}, "structure": {"cell": {"a": 4.117, "c": 20.585}, "sites": [["Ba", "2g", 0, 0, 0.1979], ["Ba", "2g", 0, 0, 0.3994], ["Sr", "1a", 0, 0, 0], ["Sn", "1d", 0.5, 0.5, 0.5], ["Sn", "2h", 0.5, 0.5, 0.098], ["Sn", "2h", 0.5, 0.5, 0.2989], ["O", "1c", 0.5, 0.5, 0], ["O", "2e", 0, 0.5, 0.5], ["O", "2h", 0.5, 0.5, 0.1985], ["O", "2h", 0.5, 0.5, 0.3995], ["O", "4i", 0, 0.5, 0.0963], ["O", "4i", 0, 0.5, 0.2988]], "relaxed_in": "r²SCAN", "before_relaxation": {"source": "a calculated one from the Materials Project", "space_group": "P4/mmm", "cell": {"a": 4.177, "c": 20.884}, "sites": [["Ba", "2g", 0, 0, 0.1997], ["Ba", "2g", 0, 0, 0.4], ["Sr", "1a", 0, 0, 0], ["Sn", "1d", 0.5, 0.5, 0.5], ["Sn", "2h", 0.5, 0.5, 0.0993], ["Sn", "2h", 0.5, 0.5, 0.2999], ["O", "1c", 0.5, 0.5, 0], ["O", "2e", 0, 0.5, 0.5], ["O", "2h", 0.5, 0.5, 0.1997], ["O", "2h", 0.5, 0.5, 0.4], ["O", "4i", 0, 0.5, 0.0983], ["O", "4i", 0, 0.5, 0.3]]}}, "notes_on_the_results": {"notes": ["Through its 12 O, Ba1 shares faces with 5 Ba, 1 Sr and 8 Sn, and corners with 8 Ba and 4 Sr. Through its 12 O, Ba2 shares faces with 6 Ba and 8 Sn, and corners with 12 Ba. Through its 12 O, Sr shares faces with 2 Ba, 4 Sr and 8 Sn, and corners with 8 Ba and 4 Sr. Through their 6 O, Sn1 and Sn3 each share faces with 8 Ba, and corners with 6 Sn (Sn–O–Sn 180°). Through its 6 O, Sn2 shares faces with 4 Ba and 4 Sr, and corners with 6 Sn (Sn–O–Sn 178 to 180°).", "Another structure of this formula, one from the Materials Project in space group R-3m, lies 1 meV per atom above the crystal, which counts as a tie, and has nearly the same volume.", "No moments survive from a start with parallel spins.", "Whether the band gap is direct is left open, since the calculated cell is nearly 5 copies of a smaller one, whose bands it folds together."]}, "run_times": {"relaxation_and_ground_state": ["The learned potential PET-MAD, first guess at the structure, which DFT may not use (25 atoms): 15 s on 4 vCPUs (AMD EPYC).", "r²SCAN single point, 3 runs (25 atoms): from 13 s (25 k-points) to 33 s (128 k-points) on 4 vCPUs (AMD EPYC), summing to 69 s.", "r²SCAN relaxation (25 atoms, 32 k-points, 4 steps): 22 s on 4 vCPUs (AMD EPYC).", "r²SCAN single point with band energies (25 atoms, 32 k-points, bands at 42 k-points): 12 s on 16 vCPUs (AMD EPYC).", "r²SCAN single point with band energies (25 atoms, 32 k-points, bands at 9 k-points): 19 s on 4 vCPUs (AMD EPYC).", "r²SCAN+SOC single point with band energies (25 atoms, 25 k-points, bands at 10 k-points): 17 s on 16 vCPUs (AMD EPYC).", "Together these used 16 vCPU-minutes."]}}